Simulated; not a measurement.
{"material": "TaNi3", "structure_type": "space group I4/mmm", "space_group": "I4/mmm (139)", "method": "Plane-wave PAW DFT, on a perfect, fully ordered crystal. r²SCAN, PBEsol and RPBE each relaxed it at 0 K within its space group, and searched its primitive cell for a lower electronic or magnetic state. Each keeps its own lattice. The main method is r²SCAN, whose lattice and moments any further method takes, with no such search. Spin–orbit coupling is left out unless it's named. The linearised Boltzmann equation was solved with harmonic phonons and their couplings from density-functional perturbation theory. It leaves out thermal expansion, anharmonicity, defects, and scattering by other electrons or by spins. A mean resistivity is that of the mean conductivity. A mean free path is the Fermi surface's ρλ over the resistivity, unless it's weighted by the current.", "lab_check": "This method missed its lab check. At room temperature the main method differed from the measured phonon-limited resistivities of 10 compounds by a factor of 1.6 on average (7 too low). Studies of one compound can differ by 70%. It differed from 16 less certain values, most of which include defects' resistance, by a factor of 1.9 on average (15 too low).", "conventional_cell_by_method": {"r²SCAN": {"a_A": 3.5992, "c_A": 7.4149}, "PBEsol": {"a_A": 3.5893, "c_A": 7.3925}, "RPBE": {"a_A": 3.6647, "c_A": 7.5526}}, "primitive_cell_in_r²SCAN": {"vectors_A": [[-1.7996, 1.7996, 3.7075], [1.7996, -1.7996, 3.7075], [1.7996, 1.7996, -3.7075]], "fractional_sites": [["Ta", 0.0, 0.0, 0.0], ["Ni", 0.5, 0.5, 0.0], ["Ni", 0.75, 0.25, 0.5], ["Ni", 0.25, 0.75, 0.5]]}, "by_method": {"r²SCAN": {"resistivity_uohm_cm": {"295 K": {"along a": 8.71, "along c": 11.5, "mean": 9.48}, "373 K": {"along a": 11.3, "along c": 14.9, "mean": 12.3}, "673 K": {"along a": 20.9, "along c": 27.8, "mean": 22.8}}, "at_295_K": {"mean_free_path_nm": {"along a": 14.7, "along c": 12.8}, "current_weighted_mean_free_path_nm": {"along a": 15.2, "along c": 14.1}}, "on_the_0_K_Fermi_surface": {"electron_phonon_coupling": 0.159, "transport_coupling": {"along a": 0.165, "along c": 0.173}, "log_mean_phonon_meV": 19.7, "squared_plasma_energy_eV2": {"along a": 20.1, "along c": 16.4}}}, "PBEsol": {"resistivity_uohm_cm": {"295 K": {"along a": 8.36, "along c": 12.2, "mean": 9.35}, "373 K": {"along a": 10.8, "along c": 15.9, "mean": 12.1}, "673 K": {"along a": 20.2, "along c": 29.7, "mean": 22.6}}, "at_295_K": {"mean_free_path_nm": {"along a": 14.7, "along c": 12.9}, "current_weighted_mean_free_path_nm": {"along a": 15.2, "along c": 14.3}}, "on_the_0_K_Fermi_surface": {"electron_phonon_coupling": 0.154, "transport_coupling": {"along a": 0.159, "along c": 0.166}, "log_mean_phonon_meV": 19.7, "squared_plasma_energy_eV2": {"along a": 20.2, "along c": 14.8}}}, "RPBE": {"resistivity_uohm_cm": {"295 K": {"along a": 9.44, "along c": 13.4, "mean": 10.5}, "373 K": {"along a": 12.2, "along c": 17.3, "mean": 13.5}, "673 K": {"along a": 22.6, "along c": 32.2, "mean": 25.1}}, "at_295_K": {"mean_free_path_nm": {"along a": 13.7, "along c": 12.0}, "current_weighted_mean_free_path_nm": {"along a": 14.2, "along c": 13.3}}, "on_the_0_K_Fermi_surface": {"electron_phonon_coupling": 0.156, "transport_coupling": {"along a": 0.162, "along c": 0.169}, "log_mean_phonon_meV": 18.4, "squared_plasma_energy_eV2": {"along a": 18.3, "along c": 13.9}}}, "r²SCAN with spin–orbit coupling": {"resistivity_uohm_cm": {"295 K": {"along a": 8.81, "along c": 11.9, "mean": 9.65}, "373 K": {"along a": 11.4, "along c": 15.4, "mean": 12.5}, "673 K": {"along a": 21.3, "along c": 28.9, "mean": 23.4}}, "at_295_K": {"mean_free_path_nm": {"along a": 14.4, "along c": 12.7}, "current_weighted_mean_free_path_nm": {"along a": 14.9, "along c": 13.9}}, "on_the_0_K_Fermi_surface": {"electron_phonon_coupling": 0.159, "transport_coupling": {"along a": 0.166, "along c": 0.172}, "log_mean_phonon_meV": 19.8, "squared_plasma_energy_eV2": {"along a": 20.0, "along c": 15.8}}}}, "mean_resistivity_at_295_K": {"range_across_methods_as_percent_of_their_mean": 11.0, "over_copper's_in_the_same_functional": {"r²SCAN": 5.71, "PBEsol": 5.77, "RPBE": 5.61, "r²SCAN with spin–orbit coupling": 5.82}}, "convergence_in_r²SCAN_at_295_K": {"meshes": {"electrons": [24, 24, 24], "phonons": [4, 4, 4], "scattering": [20, 20, 20]}, "compared_with": "only a scattering mesh of half the divisions", "largest_change_of_the_resistivity_along_an_axis_percent": 0.3}, "run_times": ["r²SCAN relaxation of the crystal, with a search for lower electronic states, in the DFT code (4 atoms): 628 s on 32 vCPUs (Intel Xeon).", "PBEsol relaxation of the crystal, with a search for lower electronic states, in the DFT code (4 atoms): 268 s on 32 vCPUs (Intel Xeon).", "RPBE relaxation of the crystal, with a search for lower electronic states, in the DFT code (4 atoms): 655 s on 32 vCPUs (Intel Xeon).", "r²SCAN phonons and phonon-limited resistivity, in the DFT code (4 atoms): 154 s on one H100.", "PBEsol phonons and phonon-limited resistivity, in the DFT code (4 atoms): 1,426 s on 32 vCPUs (AMD EPYC 9755).", "RPBE phonons and phonon-limited resistivity, in the DFT code, 2 runs (4 atoms): 84 to 94 s each on one H100.", "r²SCAN with spin–orbit coupling phonons and phonon-limited resistivity, in the DFT code (4 atoms): 24,394 s on 32 vCPUs (Intel Xeon).", "r²SCAN phonons and phonon-limited resistivity, in the DFT code (4 atoms): 2,714 s on 32 vCPUs (AMD EPYC 9755).", "PBEsol phonons and phonon-limited resistivity, in the DFT code (4 atoms): 77 s on one H100.", "r²SCAN with spin–orbit coupling phonons and phonon-limited resistivity, in the DFT code (4 atoms): 506 s on one H100."]}